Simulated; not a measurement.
{"formula": "NaNiTc2O8", "space_group": "C2/m", "property": "relaxed structure and formation energy", "method": {"name": "r²SCAN+U (U = 2.4 eV on Ni)", "program": "dft", "known_error": "On oxides and halides with a U in our tests, it missed measured formation enthalpies by 0.03 eV per atom and volumes by 1% on average. Its competing phases and elements may have used any of our builds. Put on one zero, their energies agreed within 0.13 meV per atom in nine of ten, but about one magnetic run in fifty ended in another state."}, "notes": ["A learned potential took the relaxation's first steps, and DFT finished it. No distortion of lower symmetry was looked for, except any that an order of spins or orbitals brings, so the crystal may be unstable against one.", "The hull is built from a list of measured and predicted phases of these elements, in the same method. Most of those were relaxed by a learned potential and then loosely by DFT, which in a few left the potential's cell as it was.", "The energies of the metals with a U, and of O₂, F₂ and Cl₂, each have a shift that is fitted to measured formation enthalpies.", "The density takes Tc's mass number as 98.", "A label such as O1 counts that element's sites, in the structure's order.", "Through its 6 O, Na shares edges with 2 Ni, and corners with 6 Tc. Through its 6 O, Ni shares edges with 2 Na, and corners with 6 Tc. Through its 4 O, Tc shares corners with 3 Na and 3 Ni.", "The formation energy is relative to bcc Na, Ni's fitted energy, hcp Tc and O₂'s fitted energy.", "Our list of phases has no other structure of this formula, so none was compared.", "Technetium has no stable isotope, so this crystal is radioactive.", "r²SCAN+U can choose the wrong magnetic order, or give one to a crystal that really has none.", "With a U, an order of the d orbitals can distort a crystal far more than it really does."], "caution": "Some of these results are doubtful; see the notes after them.", "structure": {"cell": {"a": 8.783, "b": 5.715, "c": 6.818, "beta": 90.37}, "sites": [["Na", "2a", 0, 0, 0], ["Ni", "2c", 0, 0, 0.5], ["Tc", "4i", 0.3596, 0, 0.7346], ["O", "4i", 0.2258, 0, 0.5466], ["O", "4i", 0.266, 0, 0.9528], ["O", "8j", 0.0258, 0.2488, 0.2842]], "relaxed_in": "r²SCAN+U (U = 2.4 eV on Ni)", "before_relaxation": {"source": "a calculated one from the Alexandria database", "space_group": "P-3m1", "cell": {"a": 5.723, "c": 6.491}, "sites": [["Na", "1a", 0, 0, 0], ["Ni", "1b", 0, 0, 0.5], ["Tc", "2d", "1/3", "2/3", 0.2233], ["O", "2d", "1/3", "2/3", 0.9557], ["O", "6i", 0.1627, 0.8373, 0.305]]}}, "values": {"formation_energy_eV_per_atom": -1.64, "energy_above_hull_meV_per_atom": 57, "band_gap_eV": 0.0, "states_at_fermi_level_per_eV_per_atom": 0.29, "unenhanced_sommerfeld_coefficient_mJ_per_K2_per_mol_of_atoms": 0.68, "density_g_per_cm3": 3.94, "volume_Å3_per_atom": 14.26, "magnetic_order": "ferromagnetic", "kind_of_order_is_decided_in_this_method": true, "net_moment_μB_per_formula_unit": 1.0, "dimensions_of_bonding": 3, "is_polar": false, "nearest_neighbours_Å": {"Tc–O": 1.7, "Ni–O": 2.01, "Na–O": 2.36}, "neighbours": {"Na": "6 O (2 at 2.36 and 4 at 2.41 Å) [NaO₆ octahedron, angles 72 to 108°]", "Ni": "6 O (2 at 2.01 and 4 at 2.06 Å) [NiO₆ octahedron]", "Tc": "4 O (1 at 1.70, 1 at 1.73 and 2 at 1.76 Å) [TcO₄ tetrahedron]", "O1": "1 Tc at 1.73 Å and 1 Ni at 2.01 Å (Tc–O–Ni 141°)", "O2": "1 Tc at 1.70 Å and 1 Na at 2.36 Å", "O3": "1 Tc at 1.76 Å, 1 Ni at 2.06 Å (Tc–O–Ni 133°) and 1 Na at 2.41 Å"}, "shortest_distances_of_other_pairs_Å": {"Na–Ni": 3.41, "Ni–Tc": 3.5, "Na–Tc": 3.6}, "lowest_mixture_of_other_formulas": [{"formula": "NaTcO4", "space_group": "I4_1/a", "share_of_atoms": 0.5, "formation_energy_eV_per_atom": -1.875, "structure_is_by_analogy": true}, {"formula": "NiTc2O8", "space_group": "P-3", "share_of_atoms": 0.306, "formation_energy_eV_per_atom": -1.555, "structure_is_by_analogy": true}, {"formula": "NiO", "space_group": "Fm-3m", "share_of_atoms": 0.111, "formation_energy_eV_per_atom": -1.234, "structure_is_from": "the Materials Project"}, {"formula": "TcO2", "space_group": "P2_1/c", "share_of_atoms": 0.083, "formation_energy_eV_per_atom": -1.766, "structure_is_from": "the Materials Project"}], "energy_above_that_mixture_meV_per_atom": 57}, "notes_on_the_results": {"notes": ["The states at the Fermi level are averaged over about 0.1 eV. Its bands overlap so little that this average may be what gives it most of them, so they and the Sommerfeld coefficient are only rough.", "The crystal's relaxation moved far from the starting structure.", "The crystal's relaxation began in space group P-3m1 with 12 atoms in the primitive cell, and didn't keep that symmetry.", "The starting structure's symmetry leaves electrons in a partly filled degenerate level, so strains that split it were tried too, and led to this state.", "Occupations of the d shells' natural orbitals, out of 1 for each spin, with U = 2.4 eV on Ni: Ni, majority 0.99 × 3, 0.98 × 2 and minority 0.99 × 3, 0.18, 0.16.", "The electrons with a U may settle in several states, and this is the lowest that a search found in this cell. The orbitals with a U have less symmetry than the starting structure, and the atoms were free to follow.", "It has no gap, as the valence and conduction bands overlap, by at least 0.12 eV.", "The crystal comes out as a metal with its U, which suits insulators: a U favours moments, and an order of charges or orbitals that would open a gap can be missed."]}, "run_times": {"relaxation_and_ground_state": ["The learned potential PET-OMat, first guess at the structure, which DFT may not use (12 atoms): 7 s on 4 vCPUs (AMD EPYC).", "r²SCAN+U single point, 18 runs (12 atoms): from 7 s (4×4×4 k-mesh, spin-polarised) to 2.1 min (5×5×5 k-mesh, spin-polarised, light settings) on 4 vCPUs (Intel Xeon), summing to 7.7 min.", "r²SCAN+U single point, 39 runs (spin-polarised): from 5 s (12 atoms, 180 k-points, light settings) to 54 s (48 atoms, 72 k-points, light settings) on 16 vCPUs, summing to 12 min.", "r²SCAN+U search for the lowest filling of the orbitals, 3 runs (12 atoms, 18 k-points, spin-polarised, light settings): 19 to 60 s each on 4 vCPUs (Intel Xeon), summing to 2.2 min.", "r²SCAN+U relaxation, 8 runs (spin-polarised): from 13 s (12 atoms, 240 k-points, 2 steps) to 1.7 min (12 atoms, 240 k-points, 21 steps) on 16 vCPUs, summing to 6.1 min.", "r²SCAN+U single point with band energies, 5 runs (12 atoms, 480 k-points, spin-polarised): from 14 s (bands at 36 k-points) to 38 s (bands at 10 k-points) on 16 vCPUs, summing to 2.2 min.", "Together these used 6.0 vCPU-hours."]}}